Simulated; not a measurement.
{"formula": "Rb3Fe2Cl9", "space_group": "P-3m1", "property": "magnetic ordering temperature, exchange couplings and magnons", "method": {"name": "r²SCAN+U+rVV10 (U = 2.5 eV on Fe) fit to collinear orders' energies, with a classical Monte Carlo", "program": "The DFT code and UppASD 6.0.2", "known_error": "On oxides and fluorides with a U it was mostly too low, and came within a quarter of the measured ordering temperature for 7 of 9 in our first test but only 1 of 11 in a second, where it gave 0.1 to 2 times the measured one, and it was far too high for a ferromagnetic iodide."}, "notes": ["The couplings are from the energies of collinear orders, with the relaxed crystal held. 12 runs were made, in cells of up to 28 atoms. The k-meshes have 16 to 36 points.", "The magnons are from linear spin-wave theory without anisotropy.", "The Curie–Weiss temperature is much rougher than an ordering temperature, and can have the wrong sign where couplings compete.", "A coupling's neighbours are the number of such pairs that an atom of its first site has, on average.", "With the same couplings, quantum spins S would have mean-field and Curie–Weiss temperatures (S + 1)/S times as large as these classical ones.", "With a U the couplings and magnons may still be too strong. Classical spins order too low, which can hide that in the temperature.", "The remaining notes are on the crystal's structure and ground state.", "In our tests on five chlorides and bromides, the gap in r²SCAN with a U was up to 1.5 eV too narrow.", "r²SCAN+U+rVV10 can choose the wrong magnetic order, or give one to a crystal that really has none."], "values": {"neel_temperature_K": 123, "mean_field_temperature_K": 259, "curie_weiss_temperature_K": -345, "model_keeps_the_order": true, "magnon_bandwidth_meV": 25, "fastest_magnon_speed_km_per_s": 10, "slowest_magnon_speed_km_per_s": 8.3, "mean_spins_with_what_they_induce_μB": {"Fe": 5.0}, "chief_couplings": [{"pair": "Fe–Fe", "distance_Å": 5.09, "neighbours": 3, "spins": "opposed", "J_meV": -24.8}, {"pair": "Fe–Fe", "distance_Å": 6.74, "neighbours": 3, "spins": "opposed", "J_meV": -1.2}, {"pair": "Fe–Fe", "distance_Å": 6.92, "neighbours": 6, "spins": "parallel", "J_meV": -1.8}, {"pair": "Fe–Fe", "distance_Å": 8.57, "neighbours": 2, "spins": "parallel", "J_meV": -0.15}]}, "structure": {"cell": {"a": 6.925, "c": 8.572}, "sites": [["Rb", "1a", 0, 0, 0], ["Rb", "2d", "1/3", "2/3", 0.3412], ["Fe", "2d", "1/3", "2/3", 0.8162], ["Cl", "3e", 0.5, 0, 0], ["Cl", "6i", 0.1707, 0.8293, 0.678]], "relaxed_in": "r²SCAN+U+rVV10 (U = 2.5 eV on Fe)", "starting_structure": "a calculated one from the Alexandria database"}, "ground_state": {"method": "r²SCAN+U+rVV10", "program": "dft", "energy_above_hull_meV_per_atom": 0, "magnetic_order": "antiferromagnetic"}, "notes_on_the_results": {"notes": ["They are fitted to E = −Σ J e·e over pairs of unit vectors, so a positive J favours parallel spins. There are 5 couplings, out to 8.6 Å, which take in those of longer bonds. Of the couplings, 1 is too small to tell from none, and taken as none. The fit misses the energies by 0.11 meV per spin, where those energies span 78 meV per spin.", "All of one atom's couplings add up to: Fe +67.0 meV. In such a sum each counts as positive where it favours this order. In the model, parallel spins lie 78 meV per spin above this order, with the structure held.", "In the model this order is stable against every small turn, so no spiral, canting or other order lies lower."]}, "run_times": {"this_property": ["r²SCAN+U+rVV10 single point, 2 runs (14 atoms, 36 k-points, spin-polarised): 19 to 26 s each on 4 vCPUs (Intel Xeon).", "r²SCAN+U+rVV10 single point, 10 runs (28 atoms, spin-polarised): from 9 s to 26 s (both of those: 16 k-points) on 16 vCPUs (Intel Xeon), summing to 2.5 min.", "UppASD, classical Heisenberg Monte Carlo temperature scan with the model's ground state and spin waves (2 spins and 14 couplings per cell, supercells of some thousands of spins): 15 s on 16 vCPUs (Intel Xeon).", "Together these used 46 vCPU-minutes."]}}